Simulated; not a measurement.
{"formula": "LaCo3Ga2", "space_group": "P6/mmm", "property": "surface energy and work function", "of": {"face": "(1 0 -1 0)", "terminations": ["half a plane of Co, with 2 Ga at 0.98 Å beneath it as cut", "half a plane of Co, with LaCoGa2 at 1.41 Å beneath it as cut"]}, "method": {"name": "r²SCAN on a slab", "program": "dft", "known_error": "In our r²SCAN tests on four faces of Fe and Ni, work functions were 0.25 to 1.0 eV too low, and Fe's mean surface energy matched measurement; other magnets' are untested."}, "notes": ["The slab was started in the crystal's magnetic order, and no other was tried at the face.", "The surface stress is rough: in our test on one face of a metal, it went from 0.8 to 1.9 N/m with the mesh and the thickness.", "The moments are sizes, for each element's outermost atoms, however deep those lie. Each is within a sphere whose radius is about 0.4 of its atom's shortest bond, so a change in that bond at the face changes the value by that alone.", "The cut leaves half of one plane on each side, and a face that ends in a whole plane can have very different values.", "The cut breaks 16.7 La–Co (2.81 to 3.28 Å), 16.7 La–Ga (3.12 to 3.40 Å), 11.1 Co–Co (2.50 to 2.81 Å), 11.1 Co–Ga (2.46 Å) and 5.6 Ga–Ga (2.76 Å) bonds per nm², for the two new faces together.", "The slab's two sides differ, so its energy and stress are their means, and any pair of numbers is in the order of the terminations.", "The slab is bare and stoichiometric. A learned potential (PET-OMat) chose its cut and starting positions, from which r²SCAN relaxed it, with its middle held. A reconstruction may have been missed, and no other thickness was tried.", "The remaining notes are on the crystal's structure and ground state.", "r²SCAN puts the magnetic metals Cr, Fe and Co too low in energy beside many of their compounds, so one that has been made can seem unstable, most of all where that element is among its competing phases.", "r²SCAN can give a metal moments that are too large, or that the real one lacks, and can choose the wrong order."], "structure": {"cell": {"a": 8.993, "c": 3.995}, "sites": [["La", "1a", 0, 0, 0], ["La", "2d", "1/3", "2/3", 0.5], ["Co", "3f", 0.5, 0, 0], ["Co", "6l", 0.1804, 0.3608, 0], ["Ga", "6k", 0.3066, 0, 0.5]], "relaxed_in": "r²SCAN", "starting_structure": "a calculated one from the Materials Project", "slab": {"atoms": 72, "thickness_A": 15.6, "surface_cell": {"a": 7.99, "b": 8.99, "gamma": 90.0}}}, "values": {"mean_surface_energy_J_per_m2": 1.47, "work_function_eV": [3.87, 3.82], "mean_tensile_surface_stress_averaged_over_directions_N_per_m": 1.0, "outer_atoms_move_out_from_slab_middle_A": [{"Co": -0.31}, {"Co": -0.53}], "moment_within_spheres_of_topmost_atoms_μB": [{"Co": 1.75}, {"Co": 1.0}], "their_moment_within_spheres_in_the_crystal_μB": [{"Co": 1.08}, {"Co": 1.08}]}, "ground_state": {"method": "r²SCAN", "program": "dft", "energy_above_hull_meV_per_atom": 158, "magnetic_order": "antiferromagnetic"}, "notes_on_the_results": {"notes": ["Another cut of this face gives 1.47 J/m², as the mean of its two sides.", "Another cut of this face gives 1.5 J/m².", "The remaining notes are on the crystal's structure and ground state.", "Another structure of this formula, one built by analogy with a form of CeCo₃Ga₂, in space group P-62m, lies 12 meV per atom below the crystal."]}, "run_times": {"this_property": ["The learned potential PET-OMat, first guess at the structure, which DFT may not use (36 atoms): 12 s on 4 vCPUs (AMD EPYC).", "The learned potential PET-OMat, screening and relaxations of candidate slabs, 3 runs (at most 96 atoms): from 92 s (3 faces) to 1.9 min (1 face) on 16 vCPUs (AMD EPYC), summing to 5.0 min.", "r²SCAN relaxation in a fixed cell, 2 runs (72 atoms, spin-polarised, cell with vacuum): 6.8 min (25 k-points, 6 steps) and 17 min (15 k-points, 8 steps) on 16 vCPUs (AMD EPYC).", "r²SCAN single point, 3 runs (spin-polarised): from 3.4 min (36 atoms, 588 k-points) to 9.3 min (72 atoms, 49 k-points, cell with vacuum) on 16 vCPUs (AMD EPYC), summing to 19 min.", "r²SCAN relaxation in a fixed cell, 2 runs (72 atoms, spin-polarised, cell with vacuum): 28 s (25 k-points, 9 steps) and 36 s (15 k-points, 10 steps) on one H100 GPU.", "r²SCAN relaxation in a fixed cell, 2 runs (72 atoms, 25 k-points, spin-polarised, cell with vacuum): 4.4 min (7 steps) and 5.4 min (8 steps) on 16 vCPUs (AMD EPYC).", "r²SCAN single point, 2 runs (72 atoms, spin-polarised, cell with vacuum): 6.5 min (49 k-points) and 8.3 min (35 k-points) on 32 vCPUs (AMD EPYC).", "r²SCAN single point, 3 runs (spin-polarised): from 4 s (36 atoms, 441 k-points) to 11 s (36 atoms, 420 k-points) on one H100 GPU, summing to 23 s.", "r²SCAN single point, 2 runs (spin-polarised): 3.1 min (36 atoms, 441 k-points) and 6.2 min (72 atoms, 49 k-points, cell with vacuum) on 16 vCPUs.", "Together these used 26 vCPU-hours and 86 s of an H100.", "These runs were for 6 cuts of its faces together."]}}